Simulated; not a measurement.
{"formula": "Ca3MgAg2", "space_group": "P4/mmm", "property": "electric field gradients and quadrupole couplings", "method": {"name": "r²SCAN", "program": "dft", "known_error": "In our tests on 74 crystals, 83 quadrupole couplings of various elements lay typically 10% from the measured ones, and within 25% four times in five, though small ones can be far off."}, "notes": ["The gradients are for atoms at rest. Vzz is the tensor's principal value of largest size. A coupling is the size of eQVzz/h, for the isotope's tabulated quadrupole moment Q (Stone, IAEA, INDC(NDS)-0833, 2021). A site's number counts its element's sites in the structure's order."], "caution": "Some of these results are doubtful; see the notes after them.", "values": {"sites": {"Ca1": {"Vzz_1e21_V_per_m2": null}, "Ca2": {"Vzz_1e21_V_per_m2": -0.03}, "Mg": {"Vzz_1e21_V_per_m2": -0.25, "asymmetry": 0.0, "Vzz_axis": "along c", "isotope": "25Mg", "quadrupole_coupling_size_MHz": 1.23, "highest_NQR_line_MHz": 0.368}, "Ag": {"Vzz_1e21_V_per_m2": -1.12, "asymmetry": 0.0}}}, "structure": {"cell": {"a": 3.694, "c": 11.925}, "sites": [["Ca", "1a", 0, 0, 0], ["Ca", "2g", 0, 0, 0.3079], ["Mg", "1d", 0.5, 0.5, 0.5], ["Ag", "2h", 0.5, 0.5, 0.1566]], "relaxed_in": "r²SCAN", "starting_structure": "a calculated one from the Alexandria database"}, "ground_state": {"method": "r²SCAN", "program": "dft", "energy_above_hull_meV_per_atom": 48, "magnetic_order": "none"}, "notes_on_the_results": {"notes": ["In 10²¹ V/m², Vzz comes out as −0.1 (asymmetry 0.00) at Ca1. That isn't given as a value, since it changes much with the k-points.", "At Mg, a coarser mesh of k-points changes the gradient by 14%.", "At Ca2 and Ag, a coarser mesh of k-points may change the gradient by up to a quarter, or by 0.04 × 10²¹ V/m² where it is small.", "At Ca2 the asymmetry comes out as 0.00, and 43Ca's coupling and highest NQR line as 0.033 and 0.007 MHz. Only Vzz is given as a value, and it shows only that the gradient is near zero, since in a metal so small a one may be mostly the k-mesh's noise."]}, "run_times": {"this_property": ["r²SCAN single point with electric field gradients (6 atoms, 2,420 k-points): 9 s on 16 vCPUs (AMD EPYC).", "r²SCAN single point with electric field gradients (6 atoms, 1,152 k-points): 16 s on 4 vCPUs (AMD EPYC).", "Together these used 3.5 vCPU-minutes."]}}